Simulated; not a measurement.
{"material": "amorphous SiO₂/largely crystalline HfO₂ with an oxide layer of 75% Ra and 25% Dy", "family": "dipole layers between amorphous silica and largely crystalline hafnia", "design": {"dopant": "Ra", "codopant": "Dy", "share": 25}, "added_cations_1e14_per_cm2": {"Dy": 1.81, "Ra": 5.44}, "method": "Learned potentials made this structure. NEP89 quenched the two films, and PET-MAD relaxed them, and then, with every mass set to 25 u, melted the middle of the stack at 5000 K, held it at 3200 K for 4.5 ps, cooled it to 1400 K in 9 ps and then to 100 K, and relaxed it. r²SCAN in our DFT code at 500 eV (PAW, Γ point, dipole correction) then relaxed it for up to 12 steps, towards 0.12 eV/Å. Atoms tagged 0 stayed where the potentials put them, and those tagged 2 moved as one body. The undoped stacks' and crystalline oxides' values were calculated beforehand in our DFT code, with the same PAW files. A threshold shift is the vacuum step of a blank, which is the same stack with a layer of HfO₂, less this stack's. The learned potential is poor for open 4f shells, so it melted Y in place of Dy, and only the DFT relaxation tells the two apart. There Dy is trivalent, with its 4f electrons held in the core, so their levels are left out of the gap.", "check_against_measurements": "This method missed its check: for six elements, differences between mean shifts were 0.32 V off, where 0.25 was allowed and predicting no change gives 0.44. That supports a large change's direction, and not its size. The other quantities are unchecked. Measured with Dy alone, in other stacks: about −0.25 V from a 1 nm cap, of which an unknown share reached the interface (Van Elshocht et al., Journal of Vacuum Science and Technology B 27, 209, 2009). No measured shift was compared for Ra.", "limits": "There is no silicon channel, gate metal or fixed charge, and the layer was put at the interface by hand. The potentials have no explicit long-range electrostatics. PET-MAD's energies favour large dipoles more than r²SCAN's do, so it probably exaggerates differences between layers. The slab's free faces can set its gap. The melt's height is fixed by an assumed volume for each oxide, which the added thickness mostly repeats.", "note": "This is one small glass. Its step scatters from glass to glass by 0.6 to 1.2 V, depending on the layer, so only the mean of many is a prediction. A state's shares are as our DFT code divides it among the atoms, and another division would give other shares.", "caution": "Some of these results are doubtful; see the notes after them.", "zero_of_the_shifts": "The blank only adds HfO₂ to HfO₂, which should shift nothing, yet its vacuum step lies 0.26 ± 0.05 V from that of the stack with no layer, for an unknown cause. So the zero of these shifts is unsure by about that much, and those from the blank were mostly more negative than the measured ones.", "threshold_shift_of_all_cells_V": {"mean": -1.025, "standard_error": 0.08, "cells": 124, "mean_from_the_stack_with_no_layer": -0.768}, "r2SCAN": {"vacuum_step_hafnia_less_silica_eV": -0.919, "slab_gap_eV": 4.084, "highest_filled_state_shares": {"O": 0.89, "Si": 0.01, "Hf": 0.02, "Dy": 0.01, "Ra": 0.07}, "lowest_empty_state_shares": {"O": 0.59, "Si": 0.04, "Hf": 0.14, "Dy": 0.01, "Ra": 0.22}, "threshold_shift_V": -0.37, "largest_force_left_eV_per_angstrom": 0.098, "dopants": {"Dy": {"effective_coordination_number": 4.93, "oxygen_bond_angstrom": 2.201, "share_of_its_oxygens_on_Si": 0.78, "share_of_its_oxygens_on_Hf": 0.11}, "Ra": {"effective_coordination_number": 5.98, "oxygen_bond_angstrom": 2.799, "share_of_its_oxygens_on_Si": 0.28, "share_of_its_oxygens_on_Hf": 0.68}}, "Si_O_Si_bridges": 44, "oxygens_on_one_Si": 8, "O_O_bonds": 0}, "structure_from_the_learned_potentials": {"cell_angstrom": [10.5, 10.5, 30.0], "elements": "O O O Si O Si Si Si Si O O O Si O O Si O O Si O Si O O Si O Si O Si O Si O O O O O Si O O Si O Si O O O O O O Si O O O O O O O Si O Si Si Si Si O Si O O O O O Si O O O O Hf O Hf Hf O O O O O O O O O Hf Hf O O O Hf O Hf O O O O Hf O Hf O O O Hf O Hf Hf O O O O Hf Hf Hf O Hf Hf O Hf O O O Hf Hf Hf O O O Hf O Hf O O O O O O O O Hf O O O O Dy O Ra Ra O Dy Ra Ra Ra O O O O Ra O O", "tags": "10100111100101111100001100001000111111010101001000010001111010110101010022122122122221112121112222212211211121221221111211112212122111212111122211111111111111111", "positions_angstrom": [[2.929, 5.325, 10.377], [8.64, 5.703, 7.772], [2.186, 9.775, 9.412], [5.654, 4.928, 6.962], [6.681, 10.021, 9.071], [5.355, 0.348, 8.859], [9.64, 4.107, 11.197], [4.221, 5.514, 11.343], [1.65, 4.844, 9.484], [6.353, 4.644, 8.408], [8.553, 8.902, 7.653], [0.994, 2.504, 12.683], [1.719, 0.686, 8.753], [9.624, 8.376, 20.086], [7.748, 6.778, 14.127], [9.035, 10.101, 11.807], [4.736, 0.769, 10.344], [0.011, 0.136, 12.173], [2.967, 1.622, 6.183], [2.766, 3.223, 5.872], [8.082, 9.222, 9.151], [2.188, 3.916, 8.241], [7.867, 7.795, 9.855], [1.121, 1.262, 11.694], [8.873, 7.211, 5.624], [7.969, 4.474, 8.618], [9.904, 9.843, 5.612], [2.728, 4.519, 6.826], [7.845, 0.61, 12.354], [0.227, 0.651, 6.153], [0.451, 7.987, 6.994], [4.494, 1.259, 5.69], [6.802, 3.164, 12.267], [9.044, 10.033, 10.189], [8.456, 4.637, 10.134], [3.4, 8.782, 9.011], [1.201, 1.53, 10.058], [6.226, 7.945, 12.446], [8.563, 2.838, 6.23], [2.58, 0.625, 11.986], [8.208, 5.837, 6.201], [4.257, 4.116, 12.219], [2.876, 1.287, 7.778], [4.792, 1.645, 12.91], [8.455, 3.114, 7.844], [5.592, 3.574, 6.096], [9.176, 2.59, 11.478], [9.53, 8.482, 6.44], [0.432, 0.506, 7.769], [6.58, 5.996, 6.154], [1.726, 0.815, 5.491], [4.23, 8.266, 10.335], [4.114, 5.325, 7.087], [0.811, 6.047, 8.78], [7.326, 1.817, 5.815], [7.366, 8.295, 13.676], [4.439, 9.606, 12.549], [4.153, 0.553, 11.857], [4.68, 8.144, 11.902], [1.43, 6.865, 7.528], [5.356, 3.19, 13.008], [1.761, 5.754, 6.377], [8.089, 2.187, 12.614], [0.581, 4.192, 10.498], [8.563, 4.352, 5.545], [5.678, 5.795, 10.832], [5.712, 1.647, 7.929], [4.416, 9.707, 8.157], [5.797, 2.002, 6.358], [8.621, 8.72, 12.625], [2.737, 7.598, 8.158], [9.898, 2.016, 5.849], [8.18, 3.055, 22.695], [9.654, 10.054, 24.08], [6.583, 10.318, 18.756], [9.655, 3.054, 24.08], [1.816, 8.304, 22.977], [1.481, 6.599, 18.904], [0.45, 4.802, 24.448], [2.929, 6.554, 22.692], [10.475, 4.589, 15.235], [5.65, 6.556, 22.498], [8.508, 1.305, 24.508], [3.257, 4.804, 24.506], [8.178, 6.557, 22.696], [3.036, 1.256, 17.096], [5.576, 2.966, 20.422], [2.975, 8.022, 19.325], [0.449, 8.305, 24.45], [4.36, 1.308, 20.627], [5.649, 10.054, 22.499], [5.428, 10.032, 20.378], [3.956, 3.332, 19.229], [10.482, 6.506, 20.294], [0.403, 3.053, 22.492], [5.698, 1.304, 24.455], [2.932, 3.054, 22.692], [8.509, 8.306, 24.509], [4.403, 3.053, 24.082], [9.265, 3.067, 18.649], [7.067, 1.305, 22.984], [3.256, 1.305, 24.505], [4.416, 8.245, 20.67], [0.862, 9.727, 15.789], [7.068, 4.805, 22.982], [9.546, 1.097, 20.227], [5.775, 6.709, 20.392], [0.255, 9.969, 20.422], [0.4, 10.053, 22.493], [6.556, 4.796, 20.774], [0.401, 6.555, 22.493], [8.51, 4.807, 24.508], [2.311, 9.904, 16.978], [7.065, 8.306, 22.985], [1.819, 4.803, 22.977], [1.57, 1.286, 20.793], [2.543, 4.756, 18.836], [2.902, 1.476, 19.217], [6.712, 6.443, 18.622], [4.4, 10.054, 24.083], [1.626, 8.352, 20.842], [3.699, 10.001, 19.038], [9.382, 4.789, 20.51], [8.081, 4.81, 18.648], [1.817, 1.305, 22.976], [9.654, 6.555, 24.08], [4.036, 6.168, 19.294], [5.698, 4.804, 24.452], [1.408, 2.971, 18.776], [4.401, 6.553, 24.082], [5.653, 3.053, 22.498], [7.96, 1.432, 18.982], [9.496, 6.228, 18.409], [3.127, 8.096, 17.211], [3.256, 8.304, 24.504], [1.478, 4.744, 20.737], [0.449, 1.305, 24.448], [6.862, 1.362, 20.841], [8.378, 0.809, 17.137], [6.678, 3.001, 18.722], [0.069, 3.074, 20.32], [2.928, 10.055, 22.693], [8.178, 10.055, 22.696], [5.697, 8.304, 24.457], [6.906, 9.232, 14.862], [7.647, 6.473, 11.373], [7.718, 4.747, 16.666], [10.432, 1.891, 16.158], [2.19, 4.04, 14.06], [1.153, 10.032, 18.601], [8.481, 4.702, 14.607], [6.048, 1.121, 15.82], [5.167, 5.868, 16.413], [8.218, 8.55, 17.71], [2.659, 4.971, 16.877], [8.417, 2.475, 14.167], [6.862, 8.357, 20.841], [5.446, 3.636, 14.542], [0.69, 6.766, 16.346], [3.873, 6.786, 12.407], [9.333, 5.111, 12.409]]}, "structure_after_r2SCAN": {"cell_angstrom": [10.5, 10.5, 30.0], "elements": "O O O Si O Si Si Si Si O O O Si O O Si O O Si O Si O O Si O Si O Si O Si O O O O O Si O O Si O Si O O O O O O Si O O O O O O O Si O Si Si Si Si O Si O O O O O Si O O O O Hf O Hf Hf O O O O O O O O O Hf Hf O O O Hf O Hf O O O O Hf O Hf O O O Hf O Hf Hf O O O O Hf Hf Hf O Hf Hf O Hf O O O Hf Hf Hf O O O Hf O Hf O O O O O O O O Hf O O O O Dy O Ra Ra O Dy Ra Ra Ra O O O O Ra O O", "tags": "10100111100101111100001100001000111111010101001000010001111010110101010022122122122221112121112222212211211121221221111211112212122111212111122211111111111111111", "positions_angstrom": [[2.963, 5.433, 10.287], [8.64, 5.703, 7.772], [2.189, 9.774, 9.392], [5.654, 4.928, 6.962], [6.681, 10.021, 9.071], [5.355, 0.343, 8.853], [9.708, 4.111, 11.148], [4.28, 5.506, 11.231], [1.683, 4.866, 9.469], [6.353, 4.644, 8.408], [8.553, 8.902, 7.653], [1.016, 2.558, 12.691], [1.719, 0.686, 8.753], [9.796, 8.67, 19.627], [7.647, 6.746, 13.791], [9.073, 10.139, 11.748], [4.727, 0.74, 10.328], [0.039, 0.172, 12.12], [2.967, 1.622, 6.183], [2.766, 3.223, 5.872], [8.082, 9.222, 9.151], [2.188, 3.916, 8.241], [7.913, 7.794, 9.839], [1.141, 1.326, 11.696], [8.873, 7.211, 5.624], [7.969, 4.474, 8.618], [9.904, 9.843, 5.612], [2.728, 4.519, 6.826], [7.86, 0.632, 12.252], [0.227, 0.651, 6.153], [0.451, 7.987, 6.994], [4.494, 1.259, 5.69], [6.785, 3.143, 12.064], [9.076, 10.054, 10.131], [8.505, 4.631, 10.101], [3.405, 8.794, 8.974], [1.221, 1.55, 10.043], [6.27, 8.096, 12.225], [8.563, 2.838, 6.23], [2.589, 0.671, 11.967], [8.208, 5.837, 6.201], [4.256, 4.036, 11.96], [2.876, 1.287, 7.778], [4.85, 1.62, 12.864], [8.455, 3.114, 7.844], [5.592, 3.574, 6.096], [9.221, 2.603, 11.406], [9.53, 8.482, 6.44], [0.432, 0.506, 7.769], [6.58, 5.996, 6.154], [1.726, 0.815, 5.491], [4.234, 8.251, 10.266], [4.114, 5.325, 7.087], [0.811, 6.047, 8.78], [7.326, 1.817, 5.815], [7.359, 8.325, 13.506], [4.343, 9.561, 12.515], [4.149, 0.539, 11.85], [4.69, 8.151, 11.818], [1.43, 6.865, 7.528], [5.353, 3.192, 12.837], [1.761, 5.754, 6.377], [8.077, 2.216, 12.493], [0.657, 4.177, 10.481], [8.563, 4.352, 5.545], [5.735, 5.814, 10.744], [5.712, 1.647, 7.929], [4.419, 9.718, 8.117], [5.797, 2.002, 6.358], [8.687, 8.765, 12.58], [2.737, 7.598, 8.158], [9.898, 2.016, 5.849], [8.296, 3.309, 22.266], [9.77, 10.308, 23.651], [6.589, 10.637, 18.327], [9.772, 3.308, 23.651], [1.933, 8.558, 22.548], [1.6, 6.831, 18.482], [0.566, 5.056, 24.018], [3.046, 6.808, 22.263], [10.523, 4.787, 15.054], [5.767, 6.81, 22.069], [8.625, 1.559, 24.079], [3.374, 5.058, 24.077], [8.294, 6.811, 22.267], [3.299, 1.488, 16.674], [5.677, 3.195, 19.986], [3.116, 8.204, 18.93], [0.565, 8.559, 24.021], [4.46, 1.547, 20.199], [5.766, 10.308, 22.07], [5.515, 10.282, 19.955], [4.058, 3.57, 18.825], [10.59, 6.765, 19.845], [0.519, 3.307, 22.063], [5.814, 1.558, 24.026], [3.048, 3.308, 22.262], [8.625, 8.56, 24.08], [4.52, 3.307, 23.653], [9.352, 3.319, 18.309], [7.183, 1.559, 22.555], [3.372, 1.559, 24.076], [4.543, 8.478, 20.269], [1.098, 9.899, 15.396], [7.185, 5.059, 22.553], [9.675, 1.36, 19.903], [5.889, 6.947, 19.972], [0.412, 10.256, 19.978], [0.517, 10.307, 22.064], [6.7, 5.028, 20.336], [0.517, 6.809, 22.064], [8.626, 5.061, 24.078], [2.522, 10.153, 16.592], [7.181, 8.56, 22.556], [1.935, 5.057, 22.548], [1.704, 1.568, 20.404], [2.669, 4.982, 18.39], [2.998, 1.709, 18.793], [6.795, 6.693, 18.223], [4.517, 10.308, 23.654], [1.762, 8.63, 20.41], [3.781, 10.208, 18.653], [9.514, 5.055, 20.149], [8.152, 5.057, 18.308], [1.934, 1.559, 22.547], [9.77, 6.809, 23.65], [4.149, 6.373, 18.935], [5.814, 5.058, 24.023], [1.519, 3.211, 18.338], [4.518, 6.807, 23.653], [5.769, 3.307, 22.069], [8.11, 1.664, 18.627], [9.575, 6.469, 18.033], [3.275, 8.323, 16.845], [3.372, 8.558, 24.075], [1.601, 4.992, 20.318], [0.565, 1.559, 24.018], [6.963, 1.595, 20.448], [8.599, 0.935, 16.884], [6.775, 3.18, 18.314], [0.193, 3.34, 19.91], [3.045, 10.309, 22.264], [8.294, 10.309, 22.267], [5.813, 8.558, 24.028], [6.902, 9.161, 14.759], [7.687, 6.45, 11.352], [7.715, 4.943, 16.385], [10.611, 2.044, 15.834], [2.257, 4.368, 13.888], [1.317, 10.544, 18.167], [8.564, 4.77, 14.442], [6.134, 1.343, 15.699], [5.321, 6.179, 15.994], [8.228, 8.781, 17.362], [2.82, 5.238, 16.462], [8.387, 2.56, 14.026], [6.984, 8.607, 20.4], [5.414, 3.776, 14.311], [0.798, 7.091, 15.975], [3.959, 6.753, 12.351], [9.42, 5.169, 12.301]]}, "notes_on_the_results": {"known_limit": "Where our DFT code holds a lanthanide's 4f shell in the core, it uses pslibrary's PAW files with an added f projector. That projector was set by agreement with VASP, so a repeat in VASP isn't wholly independent. "}, "run_times": ["melt and quench of 2 cells with the learned potential PET-MAD, 64 runs (161 atoms): 2,037 to 5,938 s each on 4 vCPUs (AMD EPYC, Intel Xeon).", "r²SCAN relaxation in our DFT code, 127 runs (161 atoms): 320 to 2,757 s each on 16 vCPUs (AMD EPYC, Intel Xeon).", "HSE06 single point in our DFT code, 4 runs (161 atoms): 553 to 1,303 s each on 16 vCPUs (AMD EPYC, Intel Xeon)."]}